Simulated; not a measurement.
{"formula": "CoO", "space_group": "R-3m", "property": "sound speeds, the Debye temperature, and rough estimates of the thermal conductivity", "method": {"name": "Christoffel's equation for sound, starting from the crystal as relaxed in PBE+U (U = 3.32 eV on Co)", "program": "dft", "run_in": "PBE+U", "by_quantity": ["Debye temperature, longitudinal speed of sound, transverse speed of sound: PBE+U, from the elastic constants"], "in_general": "The elastic constants, from strained cells in the ground state's own method, give the speeds and the Debye temperature. Cahill's model gives the conductivity of a glass, and Slack's formula a rough one for the crystal, with no scattering calculated and the anharmonicity guessed from Poisson's ratio. In our test on 51 measured crystals, with r²SCAN's elastic constants, Slack's was typically off by a factor of 2.6, either way. The ground state's own program gives the stresses. Our own scripts fit the elastic constants to them, and apply the published formulas."}, "values": {"longitudinal_sound_speed_of_a_polycrystal_in_km/s": 6.45, "shear_sound_speed_of_a_polycrystal_in_km/s": 3.29, "Debye_mean_of_the_sound_speeds_in_km/s": 3.68, "highest_sound_speed_in_any_direction_in_km/s": 6.57, "lowest_sound_speed_in_any_direction_in_km/s": 3.12, "acoustic_impedance_of_a_polycrystal_in_MRayl": 40.2, "Debye_temperature_from_the_elastic_constants_in_K": 509, "least_lattice_thermal_conductivity_at_300_K_by_Cahill's_model_in_W/(m_K)": 1.27, "lattice_thermal_conductivity_at_300_K_by_Slack's_formula_in_W/(m_K)": 18.2}, "structure": {"cell": {"a": 3.056, "c": 7.408}, "sites": [["Co", "3a", 0, 0, 0], ["O", "3b", 0, 0, 0.5]], "relaxed_in": "PBE+U (U = 3.32 eV on Co)", "starting_structure": "a measured one from the Crystallography Open Database"}, "notes_on_the_results": {"notes": ["Sound, from the elastic constants by the DFT code's PBE+U: in a polycrystal 6.45 km/s lengthwise and 3.29 in shear, from a bulk modulus of 170 GPa, a shear modulus of 67.3 GPa and a density of 6.23 g/cm³. Its acoustic impedance is 40.2 MRayl.", "The three waves' speeds in km/s are 6.38, 3.45 and 3.12 along a; 6.52, 3.40 and 3.40 along c. Over all directions they range from 3.12 to 6.57.", "Debye temperature: 509 K, from a mean speed of 3.68 km/s, which is over the single crystal's directions and weights the slowest waves most.", "Cahill's model gives 1.27 W/(m K) at 300 K for the conductivity that its lattice would have as a glass, which is roughly the least that it could have.", "Slack's formula gives 18 W/(m K) at 300 K, for 2 atoms in the primitive cell and a Grüneisen parameter of 1.94, which is only guessed from Poisson's ratio, 0.32. No scattering of phonons was calculated."]}, "run_times": {"this_calculation": ["PBE+U relaxation in a fixed cell for the elastic constants, 5 runs (4 atoms, 500 k-points, spin-polarised, 1 step): 13 to 26 s each on 4 vCPUs (Intel Xeon), summing to 95 s."]}}